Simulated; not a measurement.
{"formula": "C13H28N2O13", "space_group": "P1", "property": "electric field gradients and quadrupole couplings", "method": {"name": "r²SCAN+rVV10", "program": "dft", "known_error": "In our tests on 74 crystals, 83 quadrupole couplings of various elements lay typically 10% from the measured ones, and within 25% four times in five, though small ones can be far off."}, "notes": ["The gradients are for atoms at rest. Vzz is the tensor's principal value of largest size. A coupling is the size of eQVzz/h, for the isotope's tabulated quadrupole moment Q (Stone, IAEA, INDC(NDS)-0833, 2021). A site's number counts its element's sites in the structure's order.", "Our tests had no ²H, and no ¹⁴N in a molecule. Where water or a CH₃, NH₃ or NH₄ group turns, a measured coupling is an average, and can be far smaller.", "The remaining notes are on the crystal's structure and ground state.", "In a crystal of molecules, the gap in r²SCAN+rVV10 was typically 35 to 45% narrower than by G₀W₀ in our tests."], "caution": "Some of these results are doubtful; see the notes after them.", "values": {"sites": {"C1": {"Vzz_1e21_V_per_m2": 3.82, "asymmetry": 0.22}, "C2": {"Vzz_1e21_V_per_m2": 3.86, "asymmetry": 0.14}, "C3": {"Vzz_1e21_V_per_m2": 3.87, "asymmetry": 0.33}, "C4": {"Vzz_1e21_V_per_m2": -3.59, "asymmetry": 0.73}, "C5": {"Vzz_1e21_V_per_m2": 4.09, "asymmetry": 0.01}, "C6": {"Vzz_1e21_V_per_m2": 3.55, "asymmetry": 0.16}, "C7": {"Vzz_1e21_V_per_m2": 3.01, "asymmetry": 0.11}, "C8": {"Vzz_1e21_V_per_m2": 3.86, "asymmetry": 0.24}, "C9": {"Vzz_1e21_V_per_m2": 2.95, "asymmetry": 0.21}, "C10": {"Vzz_1e21_V_per_m2": 3.05, "asymmetry": 0.89}, "C11": {"Vzz_1e21_V_per_m2": 3.43, "asymmetry": 0.03}, "C12": {"Vzz_1e21_V_per_m2": 3.41, "asymmetry": 0.03}, "C13": {"Vzz_1e21_V_per_m2": 3.68, "asymmetry": 0.3}, "H1": {"Vzz_1e21_V_per_m2": 3.49, "asymmetry": 0.16, "isotope": "2H", "quadrupole_coupling_size_MHz": 0.241, "highest_NQR_line_MHz": 0.19}, "H2": {"Vzz_1e21_V_per_m2": 2.53, "asymmetry": 0.04, "isotope": "2H", "quadrupole_coupling_size_MHz": 0.175, "highest_NQR_line_MHz": 0.133}, "H3": {"Vzz_1e21_V_per_m2": 2.68, "asymmetry": 0.07, "isotope": "2H", "quadrupole_coupling_size_MHz": 0.185, "highest_NQR_line_MHz": 0.142}, "H4": {"Vzz_1e21_V_per_m2": 3.4, "asymmetry": 0.1, "isotope": "2H", "quadrupole_coupling_size_MHz": 0.235, "highest_NQR_line_MHz": 0.182}, "H5": {"Vzz_1e21_V_per_m2": 2.6, "asymmetry": 0.07, "isotope": "2H", "quadrupole_coupling_size_MHz": 0.18, "highest_NQR_line_MHz": 0.138}, "H6": {"Vzz_1e21_V_per_m2": 3.29, "asymmetry": 0.19, "isotope": "2H", "quadrupole_coupling_size_MHz": 0.228, "highest_NQR_line_MHz": 0.182}, "H7": {"Vzz_1e21_V_per_m2": 2.83, "asymmetry": 0.2, "isotope": "2H", "quadrupole_coupling_size_MHz": 0.195, "highest_NQR_line_MHz": 0.156}, "H8": {"Vzz_1e21_V_per_m2": 2.59, "asymmetry": 0.08, "isotope": "2H", "quadrupole_coupling_size_MHz": 0.179, "highest_NQR_line_MHz": 0.138}, "H9": {"Vzz_1e21_V_per_m2": 3.46, "asymmetry": 0.1, "isotope": "2H", "quadrupole_coupling_size_MHz": 0.239, "highest_NQR_line_MHz": 0.185}, "H10": {"Vzz_1e21_V_per_m2": 2.58, "asymmetry": 0.05, "isotope": "2H", "quadrupole_coupling_size_MHz": 0.178, "highest_NQR_line_MHz": 0.136}, "H11": {"Vzz_1e21_V_per_m2": 2.38, "asymmetry": 0.05, "isotope": "2H", "quadrupole_coupling_size_MHz": 0.165, "highest_NQR_line_MHz": 0.125}, "H12": {"Vzz_1e21_V_per_m2": 3.27, "asymmetry": 0.08, "isotope": "2H", "quadrupole_coupling_size_MHz": 0.226, "highest_NQR_line_MHz": 0.174}, "H13": {"Vzz_1e21_V_per_m2": 2.49, "asymmetry": 0.07, "isotope": "2H", "quadrupole_coupling_size_MHz": 0.172, "highest_NQR_line_MHz": 0.132}, "H14": {"Vzz_1e21_V_per_m2": 3.32, "asymmetry": 0.18, "isotope": "2H", "quadrupole_coupling_size_MHz": 0.229, "highest_NQR_line_MHz": 0.182}, "H15": {"Vzz_1e21_V_per_m2": 3.55, "asymmetry": 0.17, "isotope": "2H", "quadrupole_coupling_size_MHz": 0.245, "highest_NQR_line_MHz": 0.194}, "H16": {"Vzz_1e21_V_per_m2": 2.54, "asymmetry": 0.05, "isotope": "2H", "quadrupole_coupling_size_MHz": 0.176, "highest_NQR_line_MHz": 0.134}, "H17": {"Vzz_1e21_V_per_m2": 2.57, "asymmetry": 0.1, "isotope": "2H", "quadrupole_coupling_size_MHz": 0.178, "highest_NQR_line_MHz": 0.138}, "H18": {"Vzz_1e21_V_per_m2": 3.29, "asymmetry": 0.18, "isotope": "2H", "quadrupole_coupling_size_MHz": 0.227, "highest_NQR_line_MHz": 0.181}, "H19": {"Vzz_1e21_V_per_m2": 2.52, "asymmetry": 0.05, "isotope": "2H", "quadrupole_coupling_size_MHz": 0.174, "highest_NQR_line_MHz": 0.133}, "H20": {"Vzz_1e21_V_per_m2": 2.51, "asymmetry": 0.05, "isotope": "2H", "quadrupole_coupling_size_MHz": 0.174, "highest_NQR_line_MHz": 0.132}, "H21": {"Vzz_1e21_V_per_m2": 3.11, "asymmetry": 0.11, "isotope": "2H", "quadrupole_coupling_size_MHz": 0.215, "highest_NQR_line_MHz": 0.167}, "H22": {"Vzz_1e21_V_per_m2": 2.94, "asymmetry": 0.21, "isotope": "2H", "quadrupole_coupling_size_MHz": 0.203, "highest_NQR_line_MHz": 0.163}, "H23": {"Vzz_1e21_V_per_m2": 3.41, "asymmetry": 0.2, "isotope": "2H", "quadrupole_coupling_size_MHz": 0.236, "highest_NQR_line_MHz": 0.189}, "H24": {"Vzz_1e21_V_per_m2": 2.68, "asymmetry": 0.08, "isotope": "2H", "quadrupole_coupling_size_MHz": 0.185, "highest_NQR_line_MHz": 0.143}, "H25": {"Vzz_1e21_V_per_m2": 2.8, "asymmetry": 0.21, "isotope": "2H", "quadrupole_coupling_size_MHz": 0.194, "highest_NQR_line_MHz": 0.156}, "H26": {"Vzz_1e21_V_per_m2": 3.11, "asymmetry": 0.23, "isotope": "2H", "quadrupole_coupling_size_MHz": 0.215, "highest_NQR_line_MHz": 0.174}, "H27": {"Vzz_1e21_V_per_m2": 2.64, "asymmetry": 0.07, "isotope": "2H", "quadrupole_coupling_size_MHz": 0.182, "highest_NQR_line_MHz": 0.14}, "H28": {"Vzz_1e21_V_per_m2": 2.62, "asymmetry": 0.06, "isotope": "2H", "quadrupole_coupling_size_MHz": 0.181, "highest_NQR_line_MHz": 0.138}, "O1": {"Vzz_1e21_V_per_m2": -18.1, "asymmetry": 0.85, "isotope": "17O", "quadrupole_coupling_size_MHz": 11.2, "highest_NQR_line_MHz": 3.03}, "O2": {"Vzz_1e21_V_per_m2": -16.8, "asymmetry": 0.88, "isotope": "17O", "quadrupole_coupling_size_MHz": 10.4, "highest_NQR_line_MHz": 2.81}, "O3": {"Vzz_1e21_V_per_m2": -12.9, "asymmetry": 0.84, "isotope": "17O", "quadrupole_coupling_size_MHz": 7.97, "highest_NQR_line_MHz": 2.17}, "O4": {"Vzz_1e21_V_per_m2": -16.2, "asymmetry": 0.93, "isotope": "17O", "quadrupole_coupling_size_MHz": 10.0, "highest_NQR_line_MHz": 2.69}, "O5": {"Vzz_1e21_V_per_m2": -16.5, "asymmetry": 0.91, "isotope": "17O", "quadrupole_coupling_size_MHz": 10.2, "highest_NQR_line_MHz": 2.75}, "O6": {"Vzz_1e21_V_per_m2": -11.8, "asymmetry": 0.94, "isotope": "17O", "quadrupole_coupling_size_MHz": 7.28, "highest_NQR_line_MHz": 1.94}, "O7": {"Vzz_1e21_V_per_m2": -15.2, "asymmetry": 0.98, "isotope": "17O", "quadrupole_coupling_size_MHz": 9.44, "highest_NQR_line_MHz": 2.5}, "O8": {"Vzz_1e21_V_per_m2": 16.4, "asymmetry": 0.99, "isotope": "17O", "quadrupole_coupling_size_MHz": 10.1, "highest_NQR_line_MHz": 2.69}, "O9": {"Vzz_1e21_V_per_m2": -18.2, "asymmetry": 0.9, "isotope": "17O", "quadrupole_coupling_size_MHz": 11.3, "highest_NQR_line_MHz": 3.03}, "O10": {"Vzz_1e21_V_per_m2": -12.0, "asymmetry": 0.88, "isotope": "17O", "quadrupole_coupling_size_MHz": 7.4, "highest_NQR_line_MHz": 2.0}, "O11": {"Vzz_1e21_V_per_m2": 16.0, "asymmetry": 0.88, "isotope": "17O", "quadrupole_coupling_size_MHz": 9.9, "highest_NQR_line_MHz": 2.67}, "O12": {"Vzz_1e21_V_per_m2": -15.5, "asymmetry": 0.98, "isotope": "17O", "quadrupole_coupling_size_MHz": 9.61, "highest_NQR_line_MHz": 2.55}, "O13": {"Vzz_1e21_V_per_m2": 18.2, "asymmetry": 0.92, "isotope": "17O", "quadrupole_coupling_size_MHz": 11.3, "highest_NQR_line_MHz": 3.01}, "N1": {"Vzz_1e21_V_per_m2": -8.13, "asymmetry": 0.26, "Vzz_axis": "at 87° to the line to its nearest atom, an H", "isotope": "14N", "quadrupole_coupling_size_MHz": 4.02, "highest_NQR_line_MHz": 3.27}, "N2": {"Vzz_1e21_V_per_m2": -9.35, "asymmetry": 0.27, "Vzz_axis": "at 79° to the line to its nearest atom, an H", "isotope": "14N", "quadrupole_coupling_size_MHz": 4.62, "highest_NQR_line_MHz": 3.78}}}, "structure": {"cell": {"a": 4.646, "b": 7.429, "c": 12.923, "alpha": 87.67, "beta": 86.57, "gamma": 77.29}, "sites": [["C", "1a", 0, 0, 0], ["C", "1a", 0.0086, 0.8509, 0.3968], ["C", "1a", 0.0381, 0.6022, 0.5373], ["C", "1a", 0.1437, 0.7053, 0.2337], ["C", "1a", 0.1647, 0.8408, 0.0645], ["C", "1a", 0.182, 0.5116, 0.1917], ["C", "1a", 0.1971, 0.6559, 0.0134], ["C", "1a", 0.3518, 0.5046, 0.0866], ["C", "1a", 0.5409, 0.2239, 0.7267], ["C", "1a", 0.7207, 0.0969, 0.5582], ["C", "1a", 0.8332, 0.1774, 0.4568], ["C", "1a", 0.8533, 0.0481, 0.3672], ["C", "1a", 0.8791, 0.7914, 0.5004], ["H", "1a", -0.0261, 0.068, 0.2189], ["H", "1a", 0.0578, 0.1965, 0.4683], ["H", "1a", 0.0386, 0.5049, 0.4763], ["H", "1a", 0.0703, 0.6879, 0.771], ["H", "1a", 0.1292, 0.0149, 0.9275], ["H", "1a", 0.2202, 0.2838, 0.2752], ["H", "1a", 0.2113, 0.2814, 0.0472], ["H", "1a", 0.2461, 0.8438, 0.4021], ["H", "1a", 0.3391, 0.9214, 0.724], ["H", "1a", 0.3349, 0.6553, 0.9412], ["H", "1a", 0.3619, 0.7341, 0.2473], ["H", "1a", 0.3716, 0.7365, 0.6639], ["H", "1a", 0.3854, 0.8625, 0.0797], ["H", "1a", 0.4666, 0.5054, 0.5244], ["H", "1a", 0.4758, 0.3237, 0.8727], ["H", "1a", 0.4891, 0.0878, 0.5529], ["H", "1a", 0.5722, 0.5278, 0.0976], ["H", "1a", 0.5702, 0.3606, 0.3659], ["H", "1a", 0.6283, 0.0449, 0.346], ["H", "1a", 0.6465, 0.7878, 0.4918], ["H", "1a", 0.7284, 0.6938, 0.7689], ["H", "1a", 0.7386, 0.2256, 0.054], ["H", "1a", 0.7887, 0.3673, 0.8043], ["H", "1a", 0.7888, 0.9717, 0.9804], ["H", "1a", 0.9045, 0.6215, 0.9179], ["H", "1a", 0.9467, 0.2221, 0.6577], ["H", "1a", 0.9199, 0.5611, 0.6069], ["H", "1a", 0.9611, 0.4859, 0.1835], ["O", "1a", -0.0036, 0.8381, 0.161], ["O", "1a", 0.0027, 0.125, 0.2834], ["O", "1a", 0.3086, 0.1654, 0.7263], ["O", "1a", 0.3316, 0.6062, 0.5607], ["O", "1a", 0.3367, 0.3784, 0.2622], ["O", "1a", 0.3784, 0.7867, 0.7328], ["O", "1a", 0.3952, 0.3295, 0.0404], ["O", "1a", 0.6482, 0.3516, 0.4354], ["O", "1a", 0.8991, 0.9182, 0.5779], ["O", "1a", 0.9172, 0.6203, 0.7932], ["O", "1a", 0.9179, 0.6225, 0.9943], ["O", "1a", 0.9497, 0.1643, 0.0578], ["O", "1a", 0.967, 0.7197, 0.3245], ["N", "1a", 0.614, 0.3057, 0.8088], ["N", "1a", 0.7385, 0.2105, 0.6425]], "relaxed_in": "r²SCAN+rVV10", "starting_structure": "a measured one from the Crystallography Open Database"}, "ground_state": {"method": "r²SCAN+rVV10", "program": "dft", "energy_above_hull_meV_per_atom": 182, "magnetic_order": "none"}, "notes_on_the_results": {"notes": ["By Löwdin's projections, N1's p orbital along the axis of Vzz holds 1.68 electrons, and the two across it 1.29 each on average; N2's p orbital along the axis of Vzz holds 1.67 electrons, and the two across it 1.22 each on average. These counts move charge from anions to cations, so they compare only between sites with like neighbours, and to about 0.03 electron. In our tests such counts followed large changes of a gradient, but not always those of about 10%.", "Where the asymmetry is near 1, Vzz's sign and axis say little."]}, "run_times": {"this_property": ["r²SCAN+rVV10 single point with electric field gradients (56 atoms, 96 k-points): 40 s on 16 vCPUs (Intel Xeon).", "r²SCAN+rVV10 single point (56 atoms, 96 k-points): 46 s on 16 vCPUs (AMD EPYC).", "Together these used 23 vCPU-minutes."]}}